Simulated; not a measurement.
{"property": "binding energies and charge levels of a defect pair", "host": "monoclinic ZrO₂", "formula": "ZrO2", "space_group": "P2_1/c", "defect": "C on a site of O next to Cl on a site of O", "symbol": "C_O–Cl_O", "method": "The defects' values and the gaps are calculated by DFT, and not measured. The main ones are the hybrid HSE06's, with PBE0's and r²SCAN's beside them where those were obtained. The program is the DFT code, a plane-wave PAW code, at 420 eV, with one mean-value k-point in each supercell. In every functional the cell is held at r²SCAN's lattice, and the host's sites and the distances between them are r²SCAN's. At each charge r²SCAN relaxed many starts in the small cell (sites, bonds made or broken, spins and random moves), and the best of those in the main cell. HSE06 then relaxed the best few at the charges that might be stable, with further starts where a carrier might settle on one atom. PBE0, whose gap is wider, relaxed HSE06's lowest states again. Charged cells have Kumagai and Oba's correction (Phys. Rev. B 89, 195205), by our own code, with the static permittivity. Band edges are the perfect crystal's in the same functional, a hybrid's from a coarse mesh plus r²SCAN's change to a fine one, and they aren't shifted to the measured gap. As a check of the size, r²SCAN's lowest structures were relaxed again in the large cell. There is no spin–orbit coupling, dispersion term or vibrational energy. Each run's spin is collinear and fixed. Open shells with no net spin were tried only on dangling bonds in a covalent crystal, or where some moments had turned over by themselves. Holes on separate anions were mostly tried only with parallel spins, so their net spin is undecided.", "known_error": "Against 60 measured levels of pairs, most of them in Si and none a deep one in an oxide, this method's HSE06 missed by 0.09 eV on average and by at most 0.42, so close levels or spins may be in the wrong order, and 14 of the 60 came out metastable or at or beyond a band's edge. Against 18 measured binding energies HSE06 missed by 0.21 eV on average and by at most 0.74, nearly always binding too strongly. Other functionals' values weren't checked against measurements. Levels in wide-gap oxides and nitrides are probably less sure, since they move with the share of exact exchange. The large cell moved about 95% of r²SCAN's levels and bindings by 0.09 eV or less, though it tends to move a layered host's further. Searching 61 defects again, with three times the random moves, found a lower state in HSE06 for 5 of them, by 0.2 to 0.5 eV, and at 7 of 183 stable charges.", "definitions": "The two parts are nearest neighbours of their kinds of site, and an interstitial lies beside its partner or on an atom beside it. A binding energy is the separate parts' energy less the pair's, so it's positive where they attract. At a fixed charge the parts share it in the cheapest way that their counted states allow, which may leave a hole (h⁺) or an electron (e⁻) to the crystal. At a given Fermi level each has its own stable charge, and electrons come and go at that level. A neutral defect is the lowest of its neutral state and its charged ones with their carriers given to the crystal, at the band's edge or self-trapped. Each charge has the lowest sites, shape and spin that were found for it, so a level may join states on unlike sites. Levels are thermodynamic. Stable charges, structures and unlabelled values are HSE06's. A level at or just beyond an edge is of a localised state, and may lie inside the real gap, above all where HSE06's is too narrow. Another functional's values are for the same charges, from its own valence band, and may lie outside its own gap. They're left out where no such state was obtained in it, or its lowest isn't counted. A state isn't counted if a carrier has over 30% of its weight spread on the far half of the atoms, so shallow, hydrogen-like levels are missing, and such a donor or acceptor shows as charged across the gap. Nor is one in which the host breaks down at an extreme charge, by joining its anions with more holes than the parts bring or by further atoms leaving their sites, though most that have a milder charge's shape do count, as do most pairs with v_O at +2. Such states weren't searched in full. A state's energy is its cell's less the perfect cell's, with its electrons exchanged at the valence band's top and no reservoir for its atoms. Its nearest atoms are in Å from its middle. An atom's moment is the spin in its share of the cell, which can be a neighbour's dangling bond's. A small v is a vacancy.", "notes_with_values_in_HSE06_unless_they_name_another_method": ["Some of these results are doubtful; see the notes after them."], "band_gap_eV": {"HSE06": 5.21, "PBE0": 5.97, "r2SCAN": 4.16}, "binding_energies": {"at_fixed_charge": [{"reaction": "C_O(+6) + Cl_O(+1) → C_O–Cl_O(+7)", "binding_eV": {"HSE06": -0.22, "PBE0": -0.2, "r2SCAN": -0.17, "r2SCAN_in_the_large_cell": -0.08}}, {"reaction": "C_O(+3) + Cl_O(+1) → C_O–Cl_O(+4)", "binding_eV": {"HSE06": -0.08, "PBE0": -0.11, "r2SCAN": -0.16, "r2SCAN_in_the_large_cell": -0.09}}, {"reaction": "C_O(+2) + Cl_O(+1) → C_O–Cl_O(+3)", "binding_eV": {"HSE06": 0.35, "PBE0": 0.34, "r2SCAN": 0.22, "r2SCAN_in_the_large_cell": 0.26}}, {"reaction": "C_O(-2) + Cl_O(+1) → C_O–Cl_O(-1)", "binding_eV": {"HSE06": 0.66, "PBE0": 0.66, "r2SCAN": 0.55, "r2SCAN_in_the_large_cell": 0.59}}, {"reaction": "C_O(-2) + Cl_O(0) → C_O–Cl_O(-2)", "binding_eV": {"HSE06": 0.36, "PBE0": 0.36, "r2SCAN": 0.35, "r2SCAN_in_the_large_cell": 0.39}}], "by_fermi_level_in_HSE06": [{"fermi_level": "the host's own trapped hole's", "reaction": "C_O(+6) + Cl_O(+3) + 2 e⁻ → C_O–Cl_O(+7)", "doubt": "Undecided, since in HSE06 it would move by -0.5 eV with the rearranged states that aren't counted.", "binding_eV": {"HSE06": -0.97}}, {"fermi_level": "mid-gap", "reaction": "C_O(+3) + Cl_O(+1) + e⁻ → C_O–Cl_O(+3)", "binding_eV": {"HSE06": -0.08}}, {"fermi_level": "the conduction band's bottom", "reaction": "C_O(-2) + Cl_O(-1) → C_O–Cl_O(-2) + e⁻", "binding_eV": {"HSE06": 0.25}}], "between_neutral_defects_in_HSE06": {"binding_eV": {"HSE06": 2.36}, "with_their_carriers_in_the_crystal": []}}, "stable_charges_in_HSE06": [7, 4, 3, -1, -2], "charge_transition_levels": [{"transition": "(+7/+4)", "above_valence_band_eV": {"HSE06": 2.47, "PBE0": 2.85, "r2SCAN": 1.66, "r2SCAN_in_the_large_cell": 1.67}, "below_conduction_band_in_HSE06_eV": 2.74}, {"transition": "(+4/+3)", "above_valence_band_eV": {"HSE06": 2.6, "PBE0": 3.0, "r2SCAN": 1.89, "r2SCAN_in_the_large_cell": 1.9}, "below_conduction_band_in_HSE06_eV": 2.6}, {"transition": "(+3/-1)", "above_valence_band_eV": {"HSE06": 2.85, "PBE0": 3.23, "r2SCAN": 2.11, "r2SCAN_in_the_large_cell": 2.12}, "below_conduction_band_in_HSE06_eV": 2.36}, {"transition": "(-1/-2)", "above_valence_band_eV": {"HSE06": 5.16, "PBE0": 5.56, "r2SCAN": 4.24, "r2SCAN_in_the_large_cell": 4.25}, "below_conduction_band_in_HSE06_eV": 0.05}], "levels_of_metastable_charges_between": [{"transition": "(+7/+6)", "above_valence_band_eV": {"HSE06": 2.85, "r2SCAN": 2.04}, "below_conduction_band_in_HSE06_eV": 2.36}, {"transition": "(+6/+5)", "above_valence_band_eV": {"HSE06": 2.1, "r2SCAN": 1.32}, "below_conduction_band_in_HSE06_eV": 3.1}, {"transition": "(+5/+4)", "above_valence_band_eV": {"HSE06": 2.45, "PBE0": 2.83, "r2SCAN": 1.62, "r2SCAN_in_the_large_cell": 1.59}, "below_conduction_band_in_HSE06_eV": 2.76}, {"transition": "(+3/+2)", "above_valence_band_eV": {"HSE06": 2.9, "r2SCAN": 1.97}, "below_conduction_band_in_HSE06_eV": 2.31}, {"transition": "(+2/+1)", "above_valence_band_eV": {"HSE06": 2.84, "r2SCAN": 2.29}, "below_conduction_band_in_HSE06_eV": 2.36}, {"transition": "(+1/0)", "above_valence_band_eV": {"HSE06": 3.0, "r2SCAN": 2.11}, "below_conduction_band_in_HSE06_eV": 2.21}, {"transition": "(0/-1)", "above_valence_band_eV": {"HSE06": 2.65, "r2SCAN": 2.06}, "below_conduction_band_in_HSE06_eV": 2.56}], "parts_alone": {"C_O": {"stable_charges_in_HSE06": [6, 4, 3, -2], "charge_transition_levels": [{"transition": "(+6/+4)", "above_valence_band_eV": {"HSE06": 2.47, "PBE0": 2.84, "r2SCAN": 1.6, "r2SCAN_in_the_large_cell": 1.63}, "below_conduction_band_in_HSE06_eV": 2.73}, {"transition": "(+4/+3)", "above_valence_band_eV": {"HSE06": 2.59, "PBE0": 2.96, "r2SCAN": 1.79, "r2SCAN_in_the_large_cell": 1.76}, "below_conduction_band_in_HSE06_eV": 2.61}, {"transition": "(+3/-2)", "above_valence_band_eV": {"HSE06": 2.95, "PBE0": 3.34, "r2SCAN": 2.2, "r2SCAN_in_the_large_cell": 2.21}, "below_conduction_band_in_HSE06_eV": 2.26}], "levels_of_metastable_charges_between": [{"transition": "(+6/+5)", "above_valence_band_eV": {"HSE06": 3.04, "PBE0": 3.4, "r2SCAN": 2.19, "r2SCAN_in_the_large_cell": 2.17}, "below_conduction_band_in_HSE06_eV": 2.17}, {"transition": "(+5/+4)", "above_valence_band_eV": {"HSE06": 1.91, "PBE0": 2.28, "r2SCAN": 1.02, "r2SCAN_in_the_large_cell": 1.08}, "below_conduction_band_in_HSE06_eV": 3.3}, {"transition": "(+3/+2)", "above_valence_band_eV": {"HSE06": 3.04, "PBE0": 3.44, "r2SCAN": 2.27, "r2SCAN_in_the_large_cell": 2.24}, "below_conduction_band_in_HSE06_eV": 2.17}, {"transition": "(+2/+1)", "above_valence_band_eV": {"HSE06": 2.88, "PBE0": 3.27, "r2SCAN": 2.08, "r2SCAN_in_the_large_cell": 2.09}, "below_conduction_band_in_HSE06_eV": 2.32}, {"transition": "(+1/0)", "above_valence_band_eV": {"HSE06": 3.0, "PBE0": 3.4, "r2SCAN": 2.45, "r2SCAN_in_the_large_cell": 2.46}, "below_conduction_band_in_HSE06_eV": 2.2}, {"transition": "(0/-1)", "above_valence_band_eV": {"HSE06": 3.06, "PBE0": 3.43, "r2SCAN": 2.12, "r2SCAN_in_the_large_cell": 2.12}, "below_conduction_band_in_HSE06_eV": 2.15}, {"transition": "(-1/-2)", "above_valence_band_eV": {"HSE06": 2.76, "PBE0": 3.15, "r2SCAN": 2.1, "r2SCAN_in_the_large_cell": 2.12}, "below_conduction_band_in_HSE06_eV": 2.45}]}, "Cl_O": {"stable_charges_in_HSE06": [3, 1, 0, -1], "charge_transition_levels": [{"transition": "(+3/+1)", "above_valence_band_eV": {"HSE06": 0.55, "PBE0": 0.93, "r2SCAN": -0.18, "r2SCAN_in_the_large_cell": -0.17}, "below_conduction_band_in_HSE06_eV": 4.65}, {"transition": "(+1/0)", "above_valence_band_eV": {"HSE06": 4.86, "PBE0": 5.26, "r2SCAN": 4.05, "r2SCAN_in_the_large_cell": 4.04}, "below_conduction_band_in_HSE06_eV": 0.35}, {"transition": "(0/-1)", "above_valence_band_eV": {"HSE06": 5.1, "PBE0": 5.52, "r2SCAN": 4.22, "r2SCAN_in_the_large_cell": 4.22}, "below_conduction_band_in_HSE06_eV": 0.11}], "levels_of_metastable_charges_between": [{"transition": "(+3/+2)", "above_valence_band_eV": {"HSE06": 0.73, "PBE0": 1.1, "r2SCAN": -0.15, "r2SCAN_in_the_large_cell": -0.14}, "below_conduction_band_in_HSE06_eV": 4.48}, {"transition": "(+2/+1)", "above_valence_band_eV": {"HSE06": 0.37, "PBE0": 0.75, "r2SCAN": -0.22, "r2SCAN_in_the_large_cell": -0.21}, "below_conduction_band_in_HSE06_eV": 4.83}]}}, "states": [{"method": "HSE06", "charge": 7, "stable_for_fermi_levels_eV": [0.0, 2.47], "net_spin_μB": 0, "structure": "One O lies between the sites, with 1 C at 1.26 Å, 1 Zr at 2.13 Å and 3 O at 2.21 to 2.63 Å. One C lies between the sites, with 3 O at 1.26 to 1.29 Å and 2 Zr at 2.55 to 2.87 Å. One Cl lies between the sites, with 5 Zr at 2.42 to 3.19 Å and 7 O at 2.61 to 3.12 Å. A 3-fold site of O is empty, 4.16 Å from the O, 4.94 Å from the C and 1.19 Å from the Cl. A 3-fold site of O is empty, 1.48 Å from the O, 2.21 Å from the C and 1.90 Å from the Cl. A 3-fold site of O is empty, 1.53 Å from the O, 2.28 Å from the C and 4.22 Å from the Cl.", "energy_eV": {"HSE06": -208.382}, "of_which_Kumagai_Oba_correction_eV": 4.255, "nearest_atoms": ["O -0.07 1.15 0.28", "C -0.13 1.55 1.48", "Cl 0.34 -1.85 -0.75", "O -0.02 0.75 2.46", "O -0.49 2.76 1.74", "Zr 1.89 1.25 -0.55", "O -2.25 2.78 -1.47", "Zr -0.98 -3.57 -2.69", "Zr -1.02 1.56 -2.69", "Zr 1.19 -1.19 2.26", "Zr 1.72 -4.10 -0.38", "Zr -1.56 4.08 0.07", "O 2.47 0.07 1.14", "Zr -1.83 -1.28 0.17", "O -2.44 -2.47 -1.53", "O -0.69 -1.89 1.86", "O 0.72 -4.60 -2.16", "O 0.75 0.64 -2.16", "Zr -2.25 1.69 2.87", "O 2.71 -2.50 -1.64", "O 2.23 2.69 0.98", "O 0.30 4.77 0.33", "O 0.20 3.10 -3.22", "O 0.26 -2.14 -3.44", "O 2.23 -2.60 1.09", "O 0.31 -5.38 0.38"], "next_state_found": {"method": "HSE06", "higher_by_eV": {"HSE06": 0.1}, "net_spin_μB": 0, "structure": "One O lies between the sites, with 1 C at 1.26 Å, 5 O at 2.18 to 2.79 Å and 3 Zr at 2.40 to 2.79 Å. One C lies between the sites, with 3 O at 1.26 to 1.28 Å and 3 Zr at 2.55 to 2.87 Å. One Cl lies between the sites, with 4 Zr at 2.42 to 3.03 Å and 8 O at 2.64 to 3.09 Å. A 3-fold site of O is empty, 1.98 Å from the O, 2.45 Å from the C and 4.51 Å from the Cl. A 3-fold site of O is empty, 3.87 Å from the O, 4.93 Å from the C and 1.07 Å from the Cl. A 3-fold site of O is empty, 1.11 Å from the O, 2.21 Å from the C and 1.99 Å from the Cl."}}, {"method": "HSE06", "charge": 6, "stable_for_fermi_levels_eV": null, "net_spin_μB": 1, "structure": "One O lies between the sites, with 1 C at 1.30 Å, 1 Zr at 2.11 Å and 3 O at 2.29 to 2.66 Å. One C lies between the sites, with 3 O at 1.30 to 1.34 Å and 1 Zr at 2.26 Å. One Cl lies between the sites, with 5 Zr at 2.42 to 3.18 Å and 6 O at 2.61 to 2.98 Å. A 3-fold site of O is empty, 4.30 Å from the O, 5.02 Å from the C and 1.25 Å from the Cl. A 3-fold site of O is empty, 1.65 Å from the O, 2.33 Å from the C and 1.84 Å from the Cl. A 3-fold site of O is empty, 1.38 Å from the O, 2.28 Å from the C and 4.16 Å from the Cl. Its largest moments, in μB, are 0.41 on C and 0.18 on Zr.", "energy_eV": {"HSE06": -205.53}, "of_which_Kumagai_Oba_correction_eV": 3.16}, {"method": "HSE06", "charge": 5, "stable_for_fermi_levels_eV": null, "net_spin_μB": 0, "structure": "One Cl lies 0.80 Å from a 3-fold site of O, with 3 Zr at 2.44 to 2.79 Å and 9 O at 2.65 to 3.05 Å. One C lies between the sites, with 3 O at 1.43 to 1.44 Å and 3 Zr at 2.38 to 2.48 Å. A 3-fold site of O is empty, 2.25 Å from the Cl and 1.54 Å from the C. Those two atoms are 3.13 Å apart.", "energy_eV": {"HSE06": -203.426}, "of_which_Kumagai_Oba_correction_eV": 2.165}, {"method": "HSE06", "charge": 4, "stable_for_fermi_levels_eV": [2.47, 2.6], "net_spin_μB": 1, "structure": "One Cl lies between the sites, with 4 Zr at 2.43 to 3.01 Å and 8 O at 2.73 to 3.06 Å. One C lies between the sites, with 2 O at 1.36 to 1.41 Å and 4 Zr at 2.48 to 2.85 Å. A 3-fold site of O is empty, 2.10 Å from the Cl and 1.39 Å from the C. A 3-fold site of O is empty, 1.02 Å from the Cl and 4.04 Å from the C. The two empty sites are 2.85 Å apart. Those two atoms are 3.43 Å apart. Of the host's other atoms, these have drawn apart: Zr–O from 2.26 to 2.94 Å. Its largest moments, in μB, are 0.55 on C.", "energy_eV": {"HSE06": -200.979}, "of_which_Kumagai_Oba_correction_eV": 1.522, "nearest_atoms": ["Cl 0.58 1.11 -0.14", "C -0.78 -2.04 -0.05", "O 0.04 -2.94 0.57", "O -1.69 -2.81 -0.81", "Zr 1.77 -1.89 -0.20", "Zr 1.15 1.04 2.58", "Zr -1.74 0.60 0.39", "Zr -0.90 -1.48 -2.46", "Zr 1.69 3.46 -0.25", "O 2.52 2.27 1.49", "O -2.42 -0.39 -1.33", "O -0.64 0.02 2.12", "O 0.85 -2.52 -2.02", "O -2.54 -3.07 1.59", "O -0.18 4.24 -0.36", "O -0.07 2.58 3.14", "O 0.94 2.84 -2.22", "O 2.29 -0.50 1.31", "Zr -1.46 -4.68 0.39", "O 0.26 0.06 -3.00", "O 2.69 -0.38 -1.36", "Zr -3.71 -1.99 -0.05", "O 3.17 2.19 -1.13", "O -2.09 2.15 -1.07", "Zr 2.01 1.16 -2.79"], "next_state_found": {"method": "HSE06", "higher_by_eV": {"HSE06": 0.14}, "net_spin_μB": 1, "structure": "One Cl lies between the sites, with 4 Zr at 2.45 to 3.04 Å and 8 O at 2.62 to 3.07 Å. One C lies between the sites, with 2 O at 1.34 to 1.42 Å and 3 Zr at 2.24 to 2.66 Å. A 3-fold site of O is empty, 2.05 Å from the Cl and 1.51 Å from the C. A 3-fold site of O is empty, 1.02 Å from the Cl and 4.09 Å from the C. The two empty sites are 2.80 Å apart. Those two atoms are 3.24 Å apart. Its largest moments, in μB, are 0.54 on C and 0.10 on Zr."}}, {"method": "HSE06", "charge": 3, "stable_for_fermi_levels_eV": [2.6, 2.85], "net_spin_μB": 0, "structure": "One Cl lies 0.92 Å from a 3-fold site of O, with 4 Zr at 2.45 to 3.06 Å and 8 O at 2.73 to 3.13 Å. One C lies between the sites, with 2 O at 1.42 to 1.49 Å and 5 Zr at 2.43 to 2.82 Å. A 3-fold site of O is empty, 2.19 Å from the Cl and 1.33 Å from the C. Those two atoms are 3.42 Å apart.", "energy_eV": {"HSE06": -198.376}, "of_which_Kumagai_Oba_correction_eV": 0.913, "nearest_atoms": ["Cl 0.76 1.70 0.10", "C -0.76 -1.37 0.12", "O 0.11 -2.28 0.78", "O -1.57 -2.31 -0.71", "Zr 1.86 -1.39 -0.02", "Zr -1.54 0.97 0.54", "Zr -0.72 -0.99 -2.28", "O -2.33 0.10 -1.20", "Zr 1.88 3.99 -0.06", "O 1.01 -2.04 -1.85", "O -2.37 -2.58 1.79", "Zr -3.45 -1.48 0.14", "O -0.44 0.50 2.31", "Zr 1.33 1.55 2.76", "O 1.12 3.35 -2.04", "O 2.73 2.79 1.69", "O 2.46 0.02 1.49", "O 0.44 0.58 -2.81", "Zr -1.26 -4.11 0.56", "O 2.85 0.14 -1.17", "O 3.36 2.70 -0.95", "O -1.90 2.62 -0.90", "O -2.99 0.03 1.59"], "next_state_found": {"method": "HSE06", "higher_by_eV": {"HSE06": 0.14}, "net_spin_μB": 0, "structure": "One Cl lies 0.84 Å from a 3-fold site of O, with 4 Zr at 2.46 to 3.08 Å, 7 O at 2.71 to 2.99 Å and 1 C at 3.11 Å. One C lies between the sites, with 1 O at 1.28 Å and 3 Zr at 2.39 to 2.75 Å. A 3-fold site of O is empty, 2.27 Å from the Cl and 1.11 Å from the C. Those two atoms are 3.11 Å apart."}}, {"method": "HSE06", "charge": 2, "stable_for_fermi_levels_eV": null, "net_spin_μB": 1, "structure": "One C lies between the sites, with 1 O at 1.38 Å and 3 Zr at 2.24 to 2.53 Å. One Cl lies 0.86 Å from a 3-fold site of O, with 4 Zr at 2.44 to 2.99 Å and 8 O at 2.63 to 2.98 Å. A 3-fold site of O is empty, 1.00 Å from the C and 2.21 Å from the Cl. Those two atoms are 3.16 Å apart. Its largest moments, in μB, are 0.60 on C, 0.14 on O and 0.10 on Zr.", "energy_eV": {"HSE06": -195.477}, "of_which_Kumagai_Oba_correction_eV": 0.458}, {"method": "HSE06", "charge": 1, "stable_for_fermi_levels_eV": null, "net_spin_μB": 0, "structure": "One Cl lies 0.57 Å from a 3-fold site of O, with 3 Zr at 2.44 to 2.59 Å and 8 O at 2.65 to 3.06 Å. One C lies 0.33 Å from a 4-fold site of O, with 1 O at 1.50 Å and 4 Zr at 2.15 to 2.28 Å. Those two atoms are 3.57 Å apart. Of the host's other atoms, these have drawn together: O–Zr from 3.61 to 2.35 Å. Of the host's other atoms, these have drawn apart: Zr–O from 2.07 to 2.97 Å.", "energy_eV": {"HSE06": -192.634}, "of_which_Kumagai_Oba_correction_eV": 0.135}, {"method": "HSE06", "charge": 0, "stable_for_fermi_levels_eV": null, "net_spin_μB": 1, "structure": "One C lies on a 4-fold site of O, with 4 Zr at 2.21 to 2.31 Å, 1 Cl at 2.49 Å and 4 O at 2.72 to 2.84 Å. One Cl lies 0.54 Å from a 3-fold site of O, with 3 Zr at 2.43 to 2.58 Å, 1 C at 2.49 Å and 8 O at 2.68 to 3.14 Å. Those two atoms are 2.49 Å apart. Its largest moments, in μB, are 0.65 on C.", "energy_eV": {"HSE06": -189.636}, "of_which_Kumagai_Oba_correction_eV": 0}, {"method": "HSE06", "charge": -1, "stable_for_fermi_levels_eV": [2.85, 5.16], "net_spin_μB": 0, "structure": "One C lies on a 4-fold site of O, with 4 Zr at 2.13 to 2.19 Å and 2 O at 2.72 to 2.76 Å. One Cl lies 0.88 Å from a 3-fold site of O, with 4 Zr at 2.43 to 2.96 Å, 7 O at 2.61 to 3.07 Å and 1 C at 2.80 Å. Those two atoms are 2.80 Å apart.", "energy_eV": {"HSE06": -186.985}, "of_which_Kumagai_Oba_correction_eV": -0.008, "nearest_atoms": ["C 1.36 -0.10 0.31", "Cl -1.36 0.10 -0.31", "Zr -0.02 -1.23 1.47", "Zr 2.50 -1.58 -0.78", "Zr 2.12 1.35 1.74", "Zr 0.59 1.10 -1.35", "Zr -2.80 -1.83 -0.85", "O -3.84 -0.16 0.46", "O -1.37 0.14 2.32", "O -1.22 2.32 -1.74", "O 1.06 2.59 0.09", "O 2.01 -0.14 -2.37", "O -3.33 -0.25 -2.22", "O 0.99 -2.86 0.20", "O 1.04 -0.19 3.09", "O -1.83 -2.39 0.96", "O -0.44 0.21 -3.06", "Zr -2.98 1.35 1.82"], "next_state_found": {"method": "HSE06", "higher_by_eV": {"HSE06": 0.12}, "net_spin_μB": 0, "structure": "One C lies on a 4-fold site of O, with 4 Zr at 2.13 to 2.22 Å, 1 O at 2.69 Å and 1 Cl at 2.70 Å. One Cl lies 0.66 Å from a 3-fold site of O, with 3 Zr at 2.39 to 2.64 Å, 8 O at 2.63 to 3.08 Å and 1 C at 2.70 Å. Those two atoms are 2.70 Å apart."}}, {"method": "HSE06", "charge": -2, "stable_for_fermi_levels_eV": [5.16, 5.21], "net_spin_μB": 1, "structure": "One C lies on a 4-fold site of O, with 4 Zr at 2.13 to 2.21 Å, 2 O at 2.69 to 2.76 Å and 1 Cl at 2.72 Å. One Cl lies 0.66 Å from a 3-fold site of O, with 3 Zr at 2.41 to 2.64 Å, 7 O at 2.63 to 3.10 Å and 1 C at 2.72 Å. Those two atoms are 2.72 Å apart. Its largest moments, in μB, are 0.38 on Zr.", "energy_eV": {"HSE06": -181.829}, "of_which_Kumagai_Oba_correction_eV": 0.123, "nearest_atoms": ["C 1.07 0.43 0.72", "Cl -1.07 -0.43 -0.72", "Zr 1.80 1.86 2.12", "Zr -0.35 -0.76 1.80", "Zr 2.17 -1.07 -0.40", "Zr 0.23 1.62 -0.93", "Zr -3.25 -1.41 -0.42", "O -1.84 -2.91 -1.15", "O 0.72 3.09 0.49", "O -0.61 0.96 -2.98", "O 1.66 0.35 -1.97", "O 0.69 0.28 3.46", "O -2.24 -1.88 1.39", "O 0.67 -2.39 0.57", "O -3.65 0.25 -1.88", "O -1.70 2.48 -1.14"], "next_state_found": {"method": "HSE06", "higher_by_eV": {"HSE06": 0.27}, "net_spin_μB": 1, "structure": "One C lies on a 4-fold site of O, with 4 Zr at 2.08 to 2.19 Å and 1 O at 2.65 Å. One Cl lies 0.37 Å from a 3-fold site of O, with 3 Zr at 2.40 to 2.53 Å and 7 O at 2.68 to 2.98 Å. Those two atoms are 3.21 Å apart. Its largest moments, in μB, are 0.36 on Zr and 0.20 on Zr."}}, {"method": "HSE06", "charge": -3, "stable_for_fermi_levels_eV": null, "net_spin_μB": 0, "structure": "One Cl lies 0.66 Å from a 3-fold site of O, with 3 Zr at 2.42 to 2.64 Å, 7 O at 2.62 to 3.12 Å and 1 C at 2.74 Å. One C lies on a 4-fold site of O, with 4 Zr at 2.13 to 2.20 Å, 3 O at 2.69 to 2.76 Å and 1 Cl at 2.74 Å. Those two atoms are 2.74 Å apart.", "energy_eV": {"HSE06": -176.533}, "of_which_Kumagai_Oba_correction_eV": 0.363}], "search": {"charges_tried": [-5, -4, -3, -2, -1, 0, 1, 2, 3, 4, 5, 6, 7, 8], "r2SCAN_relaxations_in_the_small_cell": 915, "r2SCAN_relaxations_in_the_main_cell": 122, "HSE06_relaxations": 51}, "host_crystal": {"lattice": "relaxed in r²SCAN", "primitive_cell_Å": ["5.1540 0.0000 -0.0098", "0.0000 5.2256 0.0000", "-0.8618 0.0000 5.2606"], "atoms_Å": ["Zr 0.9036 0.2201 1.5249", "Zr 3.3885 5.0055 3.7259", "Zr 3.8195 2.8328 1.0956", "Zr 0.4727 2.3927 4.1552", "O -0.1904 3.8812 2.7459", "O 4.4826 1.3444 2.5049", "O 4.0516 1.2684 5.1352", "O 0.2405 3.9572 0.1156", "O 1.6574 0.8734 3.4432", "O 2.6348 4.3522 1.8076", "O 2.2039 3.4861 4.4379", "O 2.0883 1.7394 0.8129"], "static_permittivity_in_r2SCAN_xx_yy_zz": [22.5, 21.0, 16.8], "supercells": {"small": {"atoms": 72, "nearest_image_Å": 9.6}, "main": {"atoms": 144, "nearest_image_Å": 12.5, "matrix": [[-1, -2, -1], [1, -2, 1], [-2, 1, 1]], "k_point": [0.23, -0.23, 0.208]}, "large": {"atoms": 288, "nearest_image_Å": 16}}}, "notes_on_the_results": {"notes_with_values_in_HSE06_unless_they_name_another_method": ["C_O–Cl_O(+7) has more of the host's atoms off their sites than at -1, so its further carriers may be held by the rearranged host as much as by the defect.", "C_O–Cl_O(+7) has a charge correction of 4.3 eV, so its energy is less sure.", "C_O–Cl_O(+7) fits a point charge poorly, so its correction may be off by 0.3 eV, by a rough estimate.", "C_O(+6) has a charge correction of 2.8 eV, so its energy is less sure.", "C_O(+6) fits a point charge poorly, so its correction may be off by 0.2 eV, by a rough estimate.", "C_O(+4) has more of the host's atoms off their sites than at -2, so its further carriers may be held by the rearranged host as much as by the defect.", "C_O(+2) has another spin within 0.1 eV, so its spin is undecided.", "Cl_O(+3) has a state in which atoms of the host have joined or left their sites, which isn't counted, whether the host or a guest holds the further holes. It would lie under the less positive charges for a Fermi level below 0.82 eV. The state that is given lies 0.54 eV above it.", "Cl_O(+5) has a state in which atoms of the host have joined or left their sites, which isn't counted, whether the host or a guest holds the further holes. It would lie under the less positive charges for a Fermi level below 0.39 eV.", "The search of C_O–Cl_O went no further than +8, its own limit, though its parts alone reach +9 in all, so near the valence band a level may be missing and the binding too weak.", "In HSE06 the host traps a hole by itself, 0.17 eV from the band's edge, so a further one that a defect holds no more than 0.05 eV deeper isn't counted."]}, "run_times": ["search of many r²SCAN relaxations, four at a time, in the small cell, 18 runs (72 atoms): 720 to 2,016 s each on 16 vCPUs (AMD EPYC, Intel Xeon).", "r²SCAN relaxation, in the main cell, 131 runs: 37 to 402 s each on 8 vCPUs (AMD EPYC, Intel Xeon).", "HSE06 band edges, in the primitive cell (12 atoms): 15 s on 32 vCPUs (AMD EPYC).", "r²SCAN band edges, in the primitive cell, 2 runs (12 atoms): 4 to 33 s each on 32 vCPUs (AMD EPYC).", "HSE06 relaxation, in the main cell, 52 runs: 6 to 20 s each on one H100.", "r²SCAN relaxation, in the large cell, 8 runs: 4 to 10 s each on one H100.", "PBE0 relaxation, in the main cell, 8 runs: 6 to 11 s each on one H100.", "PBE0 band edges, in the primitive cell (12 atoms): 13 s on 32 vCPUs (AMD EPYC)."]}